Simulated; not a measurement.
{"formula": "MgZn2F6", "space_group": "P-31m", "property": "lattice thermal conductivity", "of": {"temperature_K": 600}, "method": {"name": "the phonons' Boltzmann equation with three-phonon, four-phonon and isotope scattering, and wave-like tunnelling between branches, on forces from r²SCAN", "program": "The DFT code, phono3py 4.13 and FourPhonon 1.3, with our own scripts for the force constants", "known_error": "In our test of r²SCAN near 300 K on 7 crystals with such strongly damped phonons, it was typically a factor of 1.4 from the measured value, and mostly too low."}, "notes": ["The crystal is taken as perfectly ordered, and any mixing of its elements on one kind of site, as in a solid solution, would usually lower the conductivity, and greatly if their masses differ widely.", "The conductivity is a mean over directions, for the perfect lattice as it is at 0 K, whether or not that survives to this temperature.", "The force constants were fitted to the forces in 100 randomly displaced supercells, with Born charges found by perturbation theory with r²SCAN.", "The strongest bonds set the cubic forces' share, which says little of a loosely held atom.", "The carriers' medians are weighted by the heat that each mode carries, and that of the free path needn't be the product of the other two. These medians follow whichever modes still carry the heat, so more scattering can raise them.", "Branches are counted from the lowest at each wavevector.", "The phonons' mesh has 1,331 wavevectors, and a listed mode's share of the heat is that of all its equivalent wavevectors together. The modes nearest Γ also stand for the longer waves that the mesh misses, so their shares, and those of the lowest frequencies, depend on the mesh.", "Tunnelling between branches is in the conductivity, and is left out of the shares of the heat and of the medians.", "Wavevectors q are in the reciprocal axes of the conventional cell.", "The remaining notes are on the crystal's structure and ground state.", "The gap of a halide in r²SCAN is typically 25 to 35% too narrow, by our tests."], "caution": "Some of these results are doubtful; see the notes after them.", "values": {"conductivity_W_per_m_K": 3.1, "conductivity_by_axis_W_per_m_K": {"a": 3.1, "b": 3.1, "c": 3.0}, "isotopically_pure_conductivity_W_per_m_K": 3.1, "conductivity_in_100_nm_grains_W_per_m_K": 2.7, "conductivity_by_axis_within_one_100_nm_grain_W_per_m_K": {"a": 2.7, "b": 2.7, "c": 2.6}, "frequency_below_which_heat_is_carried_in_100_nm_grains_cm-1": {"50%": 84, "90%": 289}, "percent_of_heat_by_the_lowest_three_branches_in_100_nm_grains": 59, "lattice_thermal_diffusivity_mm2_per_s": 0.86, "isochoric_heat_capacity_MJ_per_m3_K": 3.58, "heat_carriers": {"median_free_path_nm": 8.3, "median_speed_km_per_s": 2.7, "median_lifetime_ps": 2.4, "percent_of_heat_capacity_that_carries_half_the_heat": 1.1}, "frequency_below_which_heat_is_carried_cm-1": {"50%": 74, "90%": 271}, "percent_of_heat_by_frequency_cm-1": {"0 to 50": 33, "50 to 100": 31, "100 to 150": 11, "150 to 200": 8, "200 to 250": 6, "250 to 300": 4, "300 to 350": 4, "over 350": 4}, "percent_of_heat_by_branch": {"1": 29, "2": 18, "3": 18, "4": 9, "5": 2, "6": 3, "7 to 27": 20}, "modes_that_carry_the_most_heat": [{"branch": 3, "at": "q = (1/11, 0, 0)", "equivalent_wavevectors": 6, "frequency_cm-1": 42, "speed_km_per_s": 6.0, "lifetime_ps": 11, "percent_of_heat": 5.5}, {"branch": 1, "at": "q = (1/11, 0, 1/11)", "equivalent_wavevectors": 12, "frequency_cm-1": 26, "speed_km_per_s": 2.7, "lifetime_ps": 30, "percent_of_heat": 5.3}, {"branch": 3, "at": "q = (1/11, 0, 1/11)", "equivalent_wavevectors": 12, "frequency_cm-1": 59, "speed_km_per_s": 5.8, "lifetime_ps": 4.6, "percent_of_heat": 3.7}, {"branch": 1, "at": "q = (1/11, 0, 0)", "equivalent_wavevectors": 6, "frequency_cm-1": 21, "speed_km_per_s": 3.1, "lifetime_ps": 25, "percent_of_heat": 3.3}, {"branch": 3, "at": "q = (0, 0, 1/11)", "equivalent_wavevectors": 2, "frequency_cm-1": 36, "speed_km_per_s": 5.1, "lifetime_ps": 20, "percent_of_heat": 2.7}, {"branch": 2, "at": "q = (1/11, 0, 1/11)", "equivalent_wavevectors": 12, "frequency_cm-1": 32, "speed_km_per_s": 3.3, "lifetime_ps": 8.8, "percent_of_heat": 2.4}, {"branch": 2, "at": "q = (1/11, 0, 0)", "equivalent_wavevectors": 6, "frequency_cm-1": 25, "speed_km_per_s": 3.6, "lifetime_ps": 13, "percent_of_heat": 2.3}, {"branch": 1, "at": "q = (1/11, 0, 2/11)", "equivalent_wavevectors": 12, "frequency_cm-1": 44, "speed_km_per_s": 3.2, "lifetime_ps": 7.6, "percent_of_heat": 1.5}], "heat_capacity_weighted_anharmonic_linewidth_percent_of_frequency": 6.4, "cubic_forces_at_classical_thermal_displacements_percent_of_harmonic": 29, "four_phonon_percent_of_heat_carrying_phonons_scattering": 13, "tunnelling_percent_of_conductivity": 21}, "structure": {"cell": {"a": 5.097, "c": 4.436}, "sites": [["Mg", "1a", 0, 0, 0], ["Zn", "2d", "1/3", "2/3", 0.5], ["F", "6k", 0.3277, 0, 0.2547]], "relaxed_in": "r²SCAN", "starting_structure": "a calculated one, made by putting other elements into a structure from the Materials Project or the Crystallography Open Database and relaxing it with the learned potential PET-OMat"}, "ground_state": {"method": "r²SCAN", "program": "dft", "energy_above_hull_meV_per_atom": 32, "magnetic_order": "none"}, "notes_on_the_results": {"notes": ["The conductivity would be 12% higher without four-phonon scattering, and unchanged in the relaxation-time approximation.", "Our own correction for the longest sound waves, which phono3py's mesh samples poorly, gives 9% of the conductivity.", "The grains' walls are taken to scatter every phonon. The conductivity in grains includes 0.65 W/(m K) of tunnelling, which was calculated again with the walls' scattering added to the modes' widths. The values by axis within one grain include tunnelling.", "Tunnelling isn't calculated again for the mean values without four-phonon scattering and with one isotope of each element, but is held at 0.65 W/(m K).", "By the fitted force constants, the lowest optical mode at Γ is 82 cm⁻¹, moving the atoms mostly along c, with 88% of its kinetic energy on Zn and 12% on F; and the lowest mode of the waves that double the cell, at L, is 76 cm⁻¹, with 68% of its kinetic energy on Zn and 23% on F. A mode can be low because its atoms are heavy, so these shares needn't show which atom is held most loosely.", "At 600 K its phonons are strongly damped. Heat then also shifts their frequencies, which is left out, and can change the value by a third or more.", "A separate calculation of its harmonic spectrum, by frozen waves, found no imaginary mode at its own wavevectors.", "The remaining notes are on the crystal's structure and ground state.", "Another structure of this formula, one from Alexandria in space group P4_2/mnm, lies 30 meV per atom below the crystal."]}, "run_times": {"this_property": ["Drawing of randomly displaced supercells: 2 s on 4 vCPUs (Intel Xeon).", "r²SCAN single point, 104 runs: from 5 s (27 atoms, 12 k-points) to 26 s (45 atoms, 12 k-points) on 4 vCPUs, summing to 19 min.", "r²SCAN DFPT permittivity and Born charges with their ground state (9 atoms, 96 k-points, further k-points of its own for the field's response): 16 s on 4 vCPUs (Intel Xeon).", "phono3py and FourPhonon, phonon Boltzmann transport with three-phonon scattering and randomly sampled four-phonon processes, after a fit of force constants to given forces (9 atoms, 1,331 three-phonon q-points): 4.3 min on 16 vCPUs (AMD EPYC).", "Together these used 2.4 vCPU-hours."]}}